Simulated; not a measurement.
{"fragment": "NiCp(NO)", "formula": "NiC5H5NO", "covered_by": "Ni*, 24 in the cell, or 22.9 a nm²", "abbreviations": {"Cp": "cyclopentadienyl, C5H5"}, "face": "δ-Ni₂Si(100)", "about": "Part of a network of reactions for the thermal atomic layer deposition of Ni2Si on itself. The slab was cut from the crystal at rev-vdW-DF2's lattice (a = 5.016, b = 3.715, c = 7.040 Å), and is 6.9 Å thick, with its lowest 44% of atoms held and Ni outermost. In rev-vdW-DF2 it had the lowest surface energy, by only 1 to 3%, of 57 endings of 9 low-index faces that aren't polar, each in its smallest cell, at chemical potentials midway between those of the film's equilibria with its two neighbouring solids. In rev-vdW-DF2's tests of this slab with Cl, CO and an adatom, a finer k-mesh than the energies' moved an energy of adsorption by up to 0.007 eV (0.5%), a wider cell (where the site was the same) by 0.009 eV (0.7%), and more held layers by 0.07 eV (5.0%), where the percentages are of those energies' mean size. The film is taken to be this form of the crystal, though it may grow in another, or be amorphous.", "method": "Plane-wave PAW DFT in our DFT code. rev-vdW-DF2 made the structures and vibrations, from starts that learned potentials proposed, and r²SCAN+rVV10, optB88-vdW and RPBE are single points on those structures. optB88-vdW is close kin to rev-vdW-DF2, so their agreement shows little. RPBE has no dispersion, so it binds large fragments too weakly, to the slab and to each other. A star marks what is adsorbed. Energies are electronic, with no zero-point energy unless they say so. PET-MAD ran with D3 dispersion. The slab is Ni48Si24, with its lowest 32 atoms held, in a cell of 1.05 nm² by 25 Å, with a dipole correction. Its k-mesh is 2×2 shifted for structures and 3×3 for energies, which are extrapolated from a Gaussian smearing of 0.2 eV. Each energy had a search for lower electronic states. rev-vdW-DF2's also tested for a magnet, and the other methods have spin only where it found one. In a bond or a structure the slab's atoms are marked (s) and the layer's (l), and z is from the slab's highest atom under the layer alone. Atoms count as bonded within 1.22 times the sum of their covalent radii plus 0.1 Å, and hollows of different stacking aren't told apart. Wavenumbers are with the slab held still, so by the reduced mass the stretch of a bond to one of its atoms is too low, by up to about half where that atom is much the lighter. The layer is held still too, so the stretch of a heavy atom's bond to one of its light atoms can be several times too low. The layer serves as the surface. Its atoms stay near their places in the lowest arrangement found in which all touch the slab, and none of the slab's moves by over about 1.8 Å. Each energy is taken against that layer alone. Whatever the equation names is added to the whole layer. Whether such a layer would form, or last at a process's temperature, isn't tested here.", "the_layer_alone_in_rev-vdW-DF2": {"copies_by_their_bonds": {"Ni to 1 Ni": 8, "Ni to 3 Ni and 2 Si": 4, "Ni to 3 Ni": 4, "Ni to 1 Ni and 1 Si": 4, "Ni to 4 Ni and 1 Si": 4}, "contacts_of_bonding_length_between_copies": {"Ni–Ni": 72}}, "known_errors": ["Against 9 binding energies of H, O and small molecules on Ru, Rh and Ir, derived from measurements, the mean absolute error was 0.33 eV (29% of the mean size) in rev-vdW-DF2, 0.49 (43%) in r²SCAN+rVV10, 0.33 (29%) in optB88-vdW and 0.29 (25%) in RPBE. In rev-vdW-DF2, all of them were too strong. RPBE's error is mostly that of NH₃ and two alkanes, which it binds too weakly or not at all. In rev-vdW-DF2, 7 differences between them of over 0.2 eV (0.61 on average) were 25% off, and 100% had the right sign. So rev-vdW-DF2 missed our pass mark (0.2 eV and 25%, with differences under 50% off and 85% right in sign). Trends between faces are barely tested. No measured case had a halogen, a precursor or a large ligand, or was on Mo or a compound.", "In all 26 whole reactions that were checked against tabulated enthalpies (of metal halides, carbonyls and RuO₄), all four methods put the way from the gaseous precursor to the film too far uphill, by a mean 1.6 to 1.9 eV a molecule (47% to 57% of the mean size). Their spread doesn't show this error, and how it's shared among the steps is unknown.", "That check is of clean faces. Among spectators only two values were checked, water's binding among O on Ru and CO's barrier to burning among O on Rh (with 0.44 of a layer, against the measured 0.5), and the mean absolute error was 0.18 eV (20% of the mean size) in rev-vdW-DF2, 0.33 (37%) in r²SCAN+rVV10, 0.18 (21%) in optB88-vdW and 0.27 (30%) in RPBE. These are too few for a pass.", "A lower arrangement may exist. A fragment that is no step's reactant has seldom had such a start.", "Of 161 random states and tops on covered faces, a search twice as long from another seed found one lower by over 0.1 eV for 29 (18%), by 1.12 eV at most, and only a higher one for 25. It found one for 1 of the 2 that had none.", "In 14 random cases with no spin in the narrower cells, VASP's r²SCAN+rVV10 gave the saddles' heights over their two ends within 0.008 eV of this program's on average (1.0% of their mean size), and 0.04 eV at worst."], "search": "The learned potential PET-MAD relaxed 112 starts, and then 96 changes to the lowest. The starts brought the free molecule down onto the layer, so a lower form may lie behind a barrier. Another learned potential relaxed the lowest again, with more starts. DFT relaxed 5 of the proposed structures.", "reaction": "NiCp(NO)(g) → NiCp(NO)*", "its_energy_eV": {"covered": {"rev-vdW-DF2": -3.79, "r²SCAN+rVV10": -4.01, "optB88-vdW": -3.73, "RPBE": -1.83, "range": "2.18 eV, 65% of their mean size (0.28 eV without RPBE)", "signs": "agree"}, "clean": {"rev-vdW-DF2": -2.93, "r²SCAN+rVV10": -3.27, "optB88-vdW": -2.87, "RPBE": -1.34}}, "rise_from_the_clean_face_eV": {"rev-vdW-DF2": -0.85, "r²SCAN+rVV10": -0.74, "optB88-vdW": -0.86, "RPBE": -0.49, "range": "0.37 eV, 50% of their mean size (0.12 eV without RPBE)", "signs": "agree"}, "in_rev-vdW-DF2": {"bonded": "Ni to 5 Ni; C to 1 Ni (×2); C to 2 Ni; N to 2 Ni", "bonded_on_the_clean_face": "Ni to 3 Ni and 2 Si; C to 1 Ni (×4); N to 1 Ni", "bonds_to_the_slab_Å": {"Ni1–Ni(l)": [2.4, 2.43, 2.44, 2.44, 2.47], "C2–Ni(l)": [2.07], "C4–Ni(l)": [2.01], "C10–Ni(l)": [2.08, 2.15], "N12–Ni(l)": [1.82, 1.87]}, "own_bonds_Å": {"C2–C4": 1.46, "Ni1–C6": 2.05, "C4–C6": 1.46, "Ni1–C8": 2.06, "C6–C8": 1.43, "C2–C10": 1.46, "C8–C10": 1.47, "Ni1–N12": 1.86, "N12–O13": 1.22}, "bader_charge_e": -0.55, "bader_charges_e": {"Ni1": 0.34, "C2": -0.1, "C4": -0.12, "C6": -0.1, "C8": -0.09, "C10": -0.17, "N12": -0.17, "O13": -0.42}, "work_function_eV": {"the_layer_alone": 4.95, "with_it": 4.53}, "moment_of_the_cell_μB": {"the_layer_alone": 10.81, "with_it": 8.31}, "wavenumbers_cm-1": "99 108 122 140 149 167 188 242 304 332 375 415 436 474 557 571 712 753 772 779 801 859 874 920 959 987 1005 1038 1184 1249 1279 1337 1354 1463 2654 3038 3059 3104 3117", "structure_Å": "Ni1 0.00 0.00 2.93; C2 -2.59 1.52 3.75; H3 -3.47 2.16 3.67; C4 -1.31 2.00 4.25; H5 -1.17 3.00 4.68; C6 -0.57 0.83 4.72; H7 0.31 0.87 5.36; C8 -1.35 -0.34 4.45; H9 -1.16 -1.33 4.86; C10 -2.63 0.07 3.85; H11 -3.59 -0.45 4.15; N12 1.41 -1.13 3.36; O13 1.88 -1.46 4.44; Ni(l) 0.04 0.13 0.50; Ni(l) 2.20 -0.26 1.91; Ni(l) -0.55 2.30 2.41; Ni(l) -2.15 0.67 1.92; Ni(l) 0.70 -2.09 1.98; Ni(l) -3.69 -1.08 2.38"}, "doubts": ["Some of these results are doubtful; see the notes after them."], "notes_on_the_results": {"doubts": ["NiCp(NO)* has a moment in r²SCAN+rVV10 that differs from rev-vdW-DF2's by over 2 μB, so that energy may include the slab's own magnetism.", "NiCp(NO)* on the clean face has a ring that lies on the slab, and holds its Ni by only one carbon, so it's well on the way to splitting.", "The layer alone has a moment in r²SCAN+rVV10 that differs from rev-vdW-DF2's by over 2 μB, so that energy may include the slab's own magnetism."]}, "run_times": ["a search for a fragment's layers with the learned potential PET-MAD (97 atoms): 2,556 s on 16 vCPUs (AMD EPYC).", "anneals by molecular dynamics, and relaxations with a learned potential, and not DFT (96 atoms): 114 s on one shared H100.", "relaxations with a learned potential, and not DFT, 2 runs (96 to 109 atoms): 1 to 37 s each on one shared H100.", "rev-vdW-DF2 relaxation of a slab in our DFT code, 10 runs (96 to 109 atoms): 174 to 567 s each on 16 vCPUs (AMD EPYC, Intel Xeon).", "rev-vdW-DF2 single point on a slab in our DFT code, with a search for lower electronic states, 3 runs (96 atoms): 377 to 910 s each on 16 vCPUs (AMD EPYC, Intel Xeon).", "a search for a fragment's poses with the learned potential PET-MAD (109 atoms): 1,272 s on 16 vCPUs (Intel Xeon).", "r²SCAN+rVV10 single point on a slab in our DFT code, with a search for lower electronic states (96 atoms): 1,243 s on 16 vCPUs (Intel Xeon).", "optB88-vdW single point on a slab in our DFT code, with a search for lower electronic states (96 atoms): 943 s on 16 vCPUs (Intel Xeon).", "RPBE single point on a slab in our DFT code, with a search for lower electronic states (96 atoms): 274 s on 16 vCPUs (AMD EPYC).", "rev-vdW-DF2 single point on a slab in our DFT code, with a search for lower electronic states (109 atoms): 220 s on 32 vCPUs (Intel Xeon).", "rev-vdW-DF2 force constants of an adsorbate by finite differences in our DFT code, 3 runs (109 atoms): 1,071 to 1,826 s each on 16 vCPUs (AMD EPYC, Intel Xeon).", "r²SCAN+rVV10 single point on a slab in our DFT code, with a search for lower electronic states (109 atoms): 725 s on 32 vCPUs (AMD EPYC).", "optB88-vdW single point on a slab in our DFT code, with a search for lower electronic states (109 atoms): 146 s on 32 vCPUs (AMD EPYC).", "RPBE single point on a slab in our DFT code, with a search for lower electronic states (109 atoms): 183 s on 32 vCPUs (AMD EPYC)."]}